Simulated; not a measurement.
{"formula": "Ba4MnSn3O12", "space_group": "Im-3m", "property": "surface energy and band edges", "of": {"face": "(1 0 0)", "terminations": ["Ba4O4, with MnSn3O8 at 2.04 Å beneath it as cut", "MnSn3O8, with Ba4O4 at 2.04 Å beneath it as cut"]}, "method": {"name": "r²SCAN+U (U = 1.7 eV on Mn) on a slab, with HSE06 for the band edges that are marked so", "program": "dft"}, "notes": ["The slab's two sides differ, so its energy and stress are their means, and any pair of numbers is in the order of the terminations.", "With a U, the d or f electrons at a face may have several states, and no other was sought.", "The slab is bare and stoichiometric. A learned potential (PET-OMat) chose its cut and starting positions, from which r²SCAN+U relaxed it, with its middle held.", "The values leave out spin–orbit coupling.", "The remaining notes are on the crystal's structure and ground state.", "In our tests on oxides, the gap in r²SCAN with a U missed measured ones by 0.5 eV on average, and was about as often too wide as too narrow.", "r²SCAN+U can choose the wrong magnetic order, or give one to a crystal that really has none."], "caution": "Some of these results are doubtful; see the notes after them.", "values": {"mean_surface_energy_J_per_m2": null, "ionisation_energy_eV": null, "electron_affinity_eV": null}, "structure": {"cell": {"a": 8.154}, "sites": [["Ba", "8c", 0.25, 0.25, 0.25], ["Mn", "2a", 0, 0, 0], ["Sn", "6b", 0, 0.5, 0.5], ["O", "12d", 0.25, 0, 0.5], ["O", "12e", 0.2413, 0, 0]], "relaxed_in": "r²SCAN+U (U = 1.7 eV on Mn)", "starting_structure": "a calculated one from the Alexandria database", "slab": {"atoms": 100, "thickness_A": 20.4, "surface_cell": {"a": 8.15, "b": 8.15, "gamma": 90.0}}}, "ground_state": {"method": "r²SCAN+U", "program": "dft", "energy_above_hull_meV_per_atom": 41, "magnetic_order": "ferromagnetic", "kind_of_order_is_decided_in_this_method": false}, "notes_on_the_results": {"notes": ["The slab, or the cell that it's set against, may not have kept the crystal's state of spins and orbitals, since the slab has under a quarter of that cell's gap. So its figures are unreliable, and none is given as a value.", "The cut breaks 24.1 Ba–O (2.88 Å), 4.5 Sn–O (2.04 to 2.11 Å) and 1.5 Mn–O (1.97 Å) bonds per nm², for the two new faces together.", "The remaining notes are on the crystal's structure and ground state.", "The magnetic order is undecided, since the lowest states are too close to rank with confidence. The spins lie 7.1 Å or more apart and hardly couple, so they would be paramagnetic at all but the lowest temperatures.", "The gap depends on the order: in r²SCAN+U and on the same k-points, another state, with opposed spins and no net moment, has a gap that is 0.14 eV wider."], "on_the_method": {"known_error": "None applies, since it gives no value."}}, "run_times": {"this_property": ["The learned potential PET-OMat, first guess at the structure, which DFT may not use (20 atoms): 9 s on 4 vCPUs (AMD EPYC).", "The learned potential PET-OMat, screening and relaxations of candidate slabs, 5 runs: from 41 s (at most 96 atoms, 1 face) to 3.6 min (at most 200 atoms, 4 faces) on 16 vCPUs, summing to 9.1 min.", "r²SCAN+U single point, 15 runs (spin-polarised): from 18 s (40 atoms, 4 k-points, cell with vacuum) to 5.4 min (120 atoms, 12 k-points, cell with vacuum) on 16 vCPUs (AMD EPYC), summing to 28 min.", "r²SCAN+U single point, 4 runs (20 atoms, spin-polarised): from 14 s (54 k-points) to 47 s (144 k-points) on 4 vCPUs (AMD EPYC), summing to 1.8 min.", "r²SCAN+U relaxation in a fixed cell, 6 runs (spin-polarised, cell with vacuum): from 41 s (40 atoms, 9 k-points, 6 steps) to 6.8 min (120 atoms, 8 k-points, 7 steps) on 16 vCPUs (AMD EPYC), summing to 15 min.", "r²SCAN+U single point with band energies, 3 runs (spin-polarised, cell with vacuum): from 98 s (60 atoms, 9 k-points, bands at 13 k-points) to 12 min (120 atoms, 12 k-points, bands at 17 k-points) on 16 vCPUs (AMD EPYC), summing to 17 min.", "r²SCAN+U single point with band energies (20 atoms, 3×3×3 k-mesh, bands at 1 k-point, spin-polarised): 10 s on 4 vCPUs (AMD EPYC).", "HSE06 single point with band energies (20 atoms, 3×3×3 k-mesh, bands at 2 k-points, spin-polarised): 33 s on 16 vCPUs (AMD EPYC).", "HSE06 single point, 3 runs (spin-polarised, cell with vacuum): from 1.7 min (40 atoms, 4 k-points) to 13 min (80 atoms, 6 k-points) on 16 vCPUs (AMD EPYC), summing to 17 min.", "Together these used 23 vCPU-hours.", "These runs were for 3 cuts of its faces together."]}}